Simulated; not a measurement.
{"formula": "La2GaSi2", "space_group": "C2/m", "property": "Bader charges", "method": {"name": "r²SCAN, with Bader's analysis of the density", "program": "our DFT code", "known_error": "In our tests on over 100 crystals, our DFT code's and VASP's mean charges of an element differed by 0.01 e in the median, and by about 0.3 e at most, in perchlorates, where our DFT code's match a calculation with all the electrons."}, "notes": ["Sites are numbered by element in the order of the structure's list, and are given only where an element's atoms differ by 0.05 e or more.", "A Bader charge is not an oxidation state: in a salt it's usually smaller, and in an alloy it also counts how the atoms share the space.", "Our own script averages the atoms' charges, and gives any maximum of the density on a bond between two like atoms of a non-metal or metalloid to those atoms.", "Electrons between the atoms, as in an electride, count as an atom's unless the density has a maximum there."], "caution": "The crystal's structure or ground state is in some doubt; see the notes after the results.", "structure": {"cell": {"a": 11.329, "b": 4.227, "c": 10.85, "beta": 110.57}, "sites": [["La", "4i", 0.0886, 0, 0.4099], ["La", "4i", 0.2996, 0, 0.857], ["Ga", "4i", 0.4407, 0, 0.1923], ["Si", "4i", 0.0451, 0, 0.9183], ["Si", "4i", 0.3438, 0, 0.3582]], "relaxed_in": "r²SCAN", "starting_structure": "a calculated one from the Alexandria database"}, "values": {"mean_charges_e": {"La": 1.37, "Ga": -0.55, "Si": -1.09}, "charges_of_unlike_sites_e": {"La1": 1.32, "La2": 1.42, "Si1": -0.82, "Si2": -1.37}, "mean_basin_volumes_Å3": {"La": 23.8, "Ga": 21.1, "Si": 26.4}}, "ground_state": {"method": "r²SCAN", "program": "our DFT code", "energy_above_hull_meV_per_atom": 36, "magnetic_order": "none"}, "notes_on_the_results": {"notes": ["The remaining notes are on the crystal's structure and ground state.", "The crystal's relaxation moved far from the starting structure."]}, "run_times": {"this_property": ["Our DFT code, r²SCAN single point with Bader charges (10 atoms, 400 k-points): 11 s on 16 vCPUs (AMD EPYC)."]}}